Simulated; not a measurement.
{"material": "amorphous SiO₂/largely crystalline HfO₂ with an oxide layer of 75% Zr and 25% Gd", "family": "dipole layers between amorphous silica and largely crystalline hafnia", "design": {"dopant": "Gd", "codopant": "Zr", "share": 75}, "added_cations_1e14_per_cm2": {"Gd": 1.81, "Zr": 5.44}, "method": "Learned potentials made this structure. NEP89 quenched the two films, and PET-MAD relaxed them, and then, with every mass set to 25 u, melted the middle of the stack at 5000 K, held it at 3200 K for 4.5 ps, cooled it to 1400 K in 9 ps and then to 100 K, and relaxed it. r²SCAN in VASP at 420 eV (PAW, Γ point, dipole correction) then relaxed it for up to 12 steps, towards 0.12 eV/Å. Atoms tagged 0 stayed where the potentials put them, and those tagged 2 moved as one body. A threshold shift is the vacuum step of a blank, which is the same stack with a layer of HfO₂, less this stack's. The learned potential is poor for open 4f shells, so it melted Y in place of Gd, and only the DFT relaxation tells the two apart. There Gd is trivalent, with its 4f electrons held in the core, so their levels are left out of the gap. Our DFT code has no PAW file of Eu, Gd or Yb with 4f in the core, so VASP calculated these cells. The undoped ones are our DFT code's.", "check_against_measurements": "This method missed its check: for six elements, differences between mean shifts were 0.32 V off, where 0.25 was allowed and predicting no change gives 0.44. That supports a large change's direction, and not its size. The other quantities are unchecked. Measured with Gd alone, in other stacks: about −0.35 V from a cap of unknown dose, though +0.11 V without the gate's silicon overlayer (Caraveo-Frescas et al., Applied Physics Letters, 2012). No measured shift was compared for Zr.", "limits": "There is no silicon channel, gate metal or fixed charge, and the layer was put at the interface by hand. The potentials have no explicit long-range electrostatics. PET-MAD's energies favour large dipoles more than r²SCAN's do, so it probably exaggerates differences between layers. The slab's free faces can set its gap. The melt's height is fixed by an assumed volume for each oxide, which the added thickness mostly repeats.", "note": "This is one small glass. Its step scatters from glass to glass by 0.6 to 1.2 V, depending on the layer, so only the mean of many is a prediction. A state's shares are of its weight inside VASP's PAW spheres, and another division would give other shares.", "zero_of_the_shifts": "The blank only adds HfO₂ to HfO₂, which should shift nothing, yet its vacuum step lies 0.26 ± 0.05 V from that of the stack with no layer, for an unknown cause. So the zero of these shifts is unsure by about that much, and those from the blank were mostly more negative than the measured ones. This layer's mean shift is negative from the blank and positive from the stack with no layer, so the calculation doesn't show which way it moves a threshold.", "threshold_shift_of_all_cells_V": {"mean": -0.094, "standard_error": 0.072, "cells": 128, "mean_from_the_stack_with_no_layer": 0.171}, "r2SCAN": {"vacuum_step_hafnia_less_silica_eV": -2.043, "slab_gap_eV": 3.753, "highest_filled_state_shares": {"O": 0.98, "Si": 0.02, "Hf": 0.0, "Zr": 0.0, "Gd": 0.0}, "lowest_empty_state_shares": {"O": 0.19, "Si": 0.0, "Hf": 0.54, "Zr": 0.27, "Gd": 0.0}, "threshold_shift_V": 0.45, "largest_force_left_eV_per_angstrom": 0.094, "dopants": {"Gd": {"effective_coordination_number": 5.52, "oxygen_bond_angstrom": 2.302, "share_of_its_oxygens_on_Si": 0.56, "share_of_its_oxygens_on_Hf": 0.44}, "Zr": {"effective_coordination_number": 5.09, "oxygen_bond_angstrom": 2.084, "share_of_its_oxygens_on_Si": 0.21, "share_of_its_oxygens_on_Hf": 0.79}}, "Si_O_Si_bridges": 40, "oxygens_on_one_Si": 16, "O_O_bonds": 0}, "structure_from_the_learned_potentials": {"cell_angstrom": [10.5, 10.5, 29.0], "elements": "O O O Si O O Si O O Si Si Si O O Si Si O Si O Si O Si Si Si O O Si O Si O O O Si Si O O Si O O Si O O Si O O O O O O O O O O Si O Si Si O O Si O O O O O O O O Si O O O O O O O Hf Hf Hf Hf Hf Hf O Hf O Hf O O O O Hf O Hf O O O Hf O O Hf O O O O O O Hf Hf O O O O Hf Hf O O O O O O O O O O Hf O O O O O Hf Hf Hf Hf O Hf O Hf O O O O O Hf O Zr O O O O O O Zr O Gd O O O Zr Gd O O Zr O Zr O Zr", "tags": "10010000100000111011110111110010001010000100001011110011000110000111010121122221211111121222112222112211111121212121211121222121221122221212122111111111111111111111111", "positions_angstrom": [[6.01, 2.002, 19.929], [1.394, 6.51, 7.331], [8.62, 4.161, 5.073], [0.945, 3.666, 12.207], [8.257, 10.079, 8.613], [5.277, 7.773, 5.545], [3.845, 8.242, 6.113], [9.301, 0.424, 6.512], [5.088, 8.418, 10.033], [4.896, 7.31, 8.824], [1.675, 0.043, 8.699], [8.517, 4.153, 8.201], [9.757, 8.275, 7.245], [2.667, 0.768, 7.662], [8.255, 10.254, 10.209], [5.9, 2.592, 16.254], [5.481, 3.326, 17.598], [6.628, 7.547, 6.399], [2.114, 7.311, 14.068], [2.81, 1.718, 10.795], [3.961, 2.192, 9.765], [0.927, 3.396, 16.409], [4.367, 3.67, 6.116], [1.733, 8.167, 12.724], [8.667, 6.611, 11.311], [1.66, 2.859, 10.99], [8.634, 4.992, 11.251], [10.034, 4.293, 11.68], [2.022, 5.938, 5.948], [6.277, 7.185, 7.966], [8.608, 1.293, 10.757], [3.202, 4.806, 5.982], [3.911, 0.792, 6.651], [8.727, 9.536, 7.163], [6.465, 2.434, 9.569], [3.847, 7.892, 7.717], [9.824, 7.633, 10.875], [3.892, 2.138, 5.693], [4.679, 3.568, 7.705], [0.535, 7.675, 8.051], [0.061, 2.708, 6.242], [7.654, 4.525, 12.447], [7.195, 4.681, 5.744], [7.486, 8.92, 6.331], [1.434, 8.998, 8.295], [0.747, 5.16, 5.231], [8.806, 8.915, 17.79], [3.81, 9.864, 5.871], [10.456, 7.155, 9.464], [6.692, 10.447, 10.697], [4.203, 6.26, 9.892], [5.439, 0.212, 14.203], [7.202, 4.192, 7.282], [10.064, 4.243, 5.893], [2.222, 3.7, 15.518], [4.351, 7.447, 11.146], [5.148, 2.332, 8.634], [7.341, 6.294, 5.683], [0.371, 0.977, 8.498], [6.967, 1.574, 10.872], [2.173, 0.319, 10.214], [2.702, 7.331, 5.359], [9.688, 4.899, 7.344], [8.979, 2.593, 8.318], [5.714, 4.137, 5.266], [1.774, 4.872, 12.846], [6.398, 2.109, 12.264], [8.277, 4.68, 9.699], [9.943, 1.676, 7.366], [5.172, 6.927, 12.392], [5.21, 1.019, 7.647], [2.964, 8.161, 11.673], [10.014, 0.823, 23.927], [1.175, 9.518, 13.5], [7.164, 7.206, 19.767], [1.265, 3.216, 21.911], [3.017, 4.633, 22.392], [1.265, 1.97, 23.498], [8.27, 7.215, 23.502], [8.171, 9.042, 19.628], [6.517, 4.634, 22.391], [0.417, 6.015, 17.369], [4.47, 2.132, 15.548], [7.956, 2.136, 19.963], [4.575, 5.943, 15.337], [2.813, 5.295, 14.504], [6.658, 3.323, 14.983], [8.276, 8.464, 21.919], [0.89, 6.826, 19.103], [1.266, 5.744, 22.111], [10.018, 9.879, 22.405], [1.268, 8.465, 21.918], [1.586, 8.541, 19.676], [2.215, 6.453, 16.481], [10.021, 8.512, 23.881], [3.016, 8.513, 23.875], [8.266, 1.968, 23.497], [3.014, 3.266, 23.867], [3.699, 7.844, 19.17], [8.331, 5.324, 19.556], [10.015, 3.264, 23.872], [4.765, 0.495, 22.108], [0.387, 1.616, 19.204], [8.447, 0.557, 18.974], [6.353, 9.824, 20.277], [0.374, 1.879, 16.4], [4.589, 0.462, 19.653], [1.487, 8.611, 15.68], [4.768, 5.748, 22.103], [10.347, 7.416, 16.044], [6.514, 3.265, 23.862], [3.332, 2.161, 19.48], [3.014, 9.882, 22.401], [4.189, 0.056, 15.875], [3.021, 6.071, 23.92], [8.89, 6.106, 17.872], [8.268, 0.491, 22.112], [10.051, 4.522, 20.311], [10.334, 10.026, 15.818], [1.22, 4.023, 17.922], [3.016, 0.825, 23.923], [6.768, 1.186, 16.439], [1.264, 0.493, 22.114], [4.763, 3.221, 21.908], [6.516, 9.882, 22.4], [6.407, 4.771, 20.348], [6.518, 6.071, 23.919], [4.307, 4.176, 13.479], [8.272, 3.216, 21.91], [8.269, 5.744, 22.108], [7.366, 0.282, 14.771], [4.776, 3.695, 19.439], [4.764, 1.971, 23.492], [4.769, 7.217, 23.498], [10.017, 6.069, 23.924], [10.018, 4.631, 22.396], [8.132, 3.54, 18.72], [1.268, 7.216, 23.503], [1.307, 9.385, 17.866], [6.519, 8.513, 23.872], [2.972, 9.989, 20.359], [4.767, 8.47, 21.916], [6.514, 0.824, 23.921], [1.457, 3.152, 19.764], [8.93, 1.39, 14.256], [0.504, 0.832, 14.429], [0.467, 7.545, 11.978], [4.575, 0.124, 17.795], [0.501, 2.65, 13.426], [3.404, 1.469, 12.283], [7.791, 8.943, 14.967], [6.224, 7.575, 17.001], [4.348, 6.984, 17.016], [10.138, 9.413, 20.191], [6.089, 5.584, 13.737], [3.552, 8.651, 16.105], [9.198, 9.127, 10.854], [10.255, 4.429, 15.925], [4.786, 2.259, 13.437], [8.797, 3.784, 14.313], [2.314, 0.276, 15.366], [7.912, 5.887, 14.974], [5.165, 6.911, 20.092], [4.779, 5.633, 18.605], [10.229, 0.175, 17.813], [3.039, 4.535, 20.31], [8.12, 7.441, 16.24]]}, "structure_after_r2SCAN": {"cell_angstrom": [10.5, 10.5, 29.0], "elements": "O O O Si O O Si O O Si Si Si O O Si Si O Si O Si O Si Si Si O O Si O Si O O O Si Si O O Si O O Si O O Si O O O O O O O O O O Si O Si Si O O Si O O O O O O O O Si O O O O O O O Hf Hf Hf Hf Hf Hf O Hf O Hf O O O O Hf O Hf O O O Hf O O Hf O O O O O O Hf Hf O O O O Hf Hf O O O O O O O O O O Hf O O O O O Hf Hf Hf Hf O Hf O Hf O O O O O Hf O Zr O O O O O O Zr O Gd O O O Zr Gd O O Zr O Zr O Zr", "tags": "10010000100000111011110111110010001010000100001011110011000110000111010121122221211111121222112222112211111121212121211121222121221122221212122111111111111111111111111", "positions_angstrom": [[6.41, 1.864, 19.776], [1.394, 6.51, 7.331], [8.62, 4.161, 5.073], [1.102, 3.716, 12.077], [8.257, 10.079, 8.613], [5.277, 7.773, 5.545], [3.845, 8.242, 6.113], [9.301, 0.424, 6.512], [5.117, 8.402, 10.039], [4.896, 7.31, 8.824], [1.675, 0.043, 8.699], [8.517, 4.153, 8.201], [9.757, 8.275, 7.245], [2.667, 0.768, 7.662], [8.281, 10.251, 10.2], [6.206, 2.46, 16.135], [5.838, 3.179, 17.502], [6.628, 7.547, 6.399], [2.285, 7.236, 13.983], [2.856, 1.664, 10.792], [4.033, 2.124, 9.803], [1.266, 3.319, 16.245], [4.367, 3.67, 6.116], [1.815, 8.074, 12.66], [8.673, 6.6, 11.326], [1.763, 2.855, 10.878], [8.801, 4.979, 11.186], [10.303, 4.455, 11.438], [2.022, 5.938, 5.948], [6.277, 7.185, 7.966], [8.647, 1.295, 10.716], [3.202, 4.806, 5.982], [3.911, 0.792, 6.651], [8.727, 9.536, 7.163], [6.496, 2.453, 9.53], [3.847, 7.892, 7.717], [9.835, 7.63, 10.893], [3.892, 2.138, 5.693], [4.679, 3.568, 7.705], [0.535, 7.675, 8.051], [0.061, 2.708, 6.242], [7.938, 4.355, 12.389], [7.195, 4.681, 5.744], [7.486, 8.92, 6.331], [1.434, 8.998, 8.295], [0.747, 5.16, 5.231], [9.164, 8.788, 17.645], [3.81, 9.864, 5.871], [10.469, 7.168, 9.479], [6.718, 10.456, 10.684], [4.264, 6.218, 9.875], [5.641, 0.09, 14.095], [7.202, 4.192, 7.282], [10.064, 4.243, 5.893], [2.53, 3.538, 15.284], [4.399, 7.389, 11.125], [5.148, 2.332, 8.634], [7.341, 6.294, 5.683], [0.371, 0.977, 8.498], [7.009, 1.588, 10.819], [2.184, 0.284, 10.218], [2.702, 7.331, 5.359], [9.688, 4.899, 7.344], [8.979, 2.593, 8.318], [5.714, 4.137, 5.266], [2.012, 4.846, 12.744], [6.459, 2.098, 12.226], [8.292, 4.704, 9.681], [9.943, 1.676, 7.366], [5.212, 6.902, 12.387], [5.21, 1.019, 7.647], [2.976, 8.064, 11.556], [10.406, 0.683, 23.721], [1.377, 9.467, 13.423], [7.593, 7.058, 19.596], [1.657, 3.076, 21.706], [3.41, 4.493, 22.187], [1.657, 1.831, 23.293], [8.663, 7.075, 23.296], [8.548, 8.911, 19.466], [6.909, 4.494, 22.186], [0.775, 5.927, 17.218], [4.742, 2.007, 15.5], [8.35, 2.021, 19.781], [4.866, 5.852, 15.195], [3.075, 5.237, 14.386], [6.9, 3.27, 14.899], [8.668, 8.325, 21.714], [1.279, 6.738, 18.946], [1.659, 5.604, 21.906], [10.41, 9.74, 22.199], [1.661, 8.325, 21.713], [1.952, 8.457, 19.479], [2.566, 6.215, 16.332], [10.413, 8.372, 23.676], [3.408, 8.374, 23.669], [8.658, 1.828, 23.291], [3.407, 3.126, 23.662], [4.048, 7.753, 18.963], [8.71, 5.175, 19.363], [10.408, 3.124, 23.667], [5.158, 0.355, 21.903], [0.711, 1.527, 19.042], [8.776, 0.421, 18.812], [6.707, 9.647, 20.084], [0.614, 1.837, 16.227], [4.976, 0.351, 19.476], [1.738, 8.606, 15.54], [5.16, 5.608, 21.898], [10.688, 7.356, 15.953], [6.906, 3.125, 23.657], [3.717, 2.032, 19.314], [3.407, 9.742, 22.196], [4.435, -0.077, 15.748], [3.413, 5.931, 23.715], [9.256, 5.974, 17.704], [8.661, 0.352, 21.907], [10.43, 4.397, 20.12], [10.61, 9.98, 15.668], [1.602, 3.898, 17.759], [3.408, 0.685, 23.718], [7.105, 1.068, 16.247], [1.656, 0.353, 21.908], [5.156, 3.082, 21.703], [6.908, 9.743, 22.195], [6.82, 4.614, 20.161], [6.91, 5.932, 23.714], [4.537, 4.105, 13.364], [8.664, 3.076, 21.705], [8.661, 5.605, 21.903], [7.6, 0.151, 14.566], [5.156, 3.575, 19.312], [5.157, 1.831, 23.287], [5.162, 7.078, 23.293], [10.409, 5.93, 23.719], [10.41, 4.491, 22.191], [8.53, 3.397, 18.513], [1.66, 7.076, 23.298], [1.624, 9.303, 17.692], [6.911, 8.374, 23.667], [3.364, 9.862, 20.176], [5.16, 8.33, 21.711], [6.906, 0.685, 23.716], [1.849, 3.02, 19.574], [9.184, 1.234, 14.105], [0.751, 0.822, 14.274], [0.46, 7.522, 12.016], [4.941, -0.021, 17.636], [0.59, 2.696, 13.272], [3.381, 1.419, 12.314], [8.032, 8.835, 14.844], [6.526, 7.449, 16.942], [4.628, 6.865, 16.876], [10.514, 9.316, 20.016], [6.35, 5.514, 13.569], [3.8, 8.534, 15.957], [9.213, 9.129, 10.874], [10.633, 4.408, 15.792], [4.867, 2.178, 13.399], [9.047, 3.686, 14.281], [2.576, 0.214, 15.253], [8.208, 5.812, 14.862], [5.568, 6.868, 19.873], [5.122, 5.514, 18.493], [10.535, 0.096, 17.654], [3.4, 4.392, 20.138], [8.429, 7.342, 16.125]]}, "run_times": ["melt and quench of 2 cells with the learned potential PET-MAD, 64 runs (167 atoms): 2,199 to 8,080 s each on 4 vCPUs (AMD EPYC, Intel Xeon).", "r²SCAN relaxation in VASP, 128 runs (167 atoms): 835 to 5,429 s each on 16 vCPUs (AMD EPYC, Intel Xeon).", "HSE06 single point in VASP, 4 runs (167 atoms): 1,705 to 3,071 s each on 16 vCPUs (AMD EPYC, Intel Xeon)."]}